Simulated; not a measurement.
{"formula": "Ta3Ni2Si", "space_group": "Fd-3m", "property": "surface energy and work function", "of": {"face": "(1 1 1)", "terminations": ["3 Ta, with Si at 0.50 Å beneath it as cut", "3 Ni, with 3 Ta at 0.23 Å beneath it as cut"]}, "method": {"name": "r²SCAN on a slab", "program": "dft", "known_error": "In our r²SCAN tests, work functions were 0.2 eV too low on average and up to 0.7 (37 faces of 16 crystals), and five elements' mean surface energies within 21% of measurement; compounds' are untested."}, "notes": ["The slab has no spin, so any moment that Ni would take up at the face is left out.", "The surface stress is rough: in our test on one face of a metal, it went from 0.8 to 1.9 N/m with the mesh and the thickness.", "The cut breaks 22.4 Ta–Ni (2.66 to 2.72 Å), 22.4 Ta–Ta (2.88 to 3.19 Å), 5.6 Ni–Si (2.40 Å) and 5.6 Ta–Si (2.74 Å) bonds per nm², for the two new faces together.", "The slab's two sides differ, so its energy and stress are their means, and any pair of numbers is in the order of the terminations.", "The slab is bare and stoichiometric. A learned potential (PET-OMat) chose its cut and starting positions, from which r²SCAN relaxed it, with its middle held. A reconstruction may have been missed, and no other thickness was tried.", "The values leave out spin–orbit coupling."], "values": {"mean_surface_energy_J_per_m2": 2.83, "work_function_eV": [4.27, 4.59], "mean_tensile_surface_stress_averaged_over_directions_N_per_m": 2.5, "outer_atoms_move_out_from_slab_middle_A": [{"Ta": -0.27}, {"Ni": -0.11}]}, "structure": {"origin_choice": 2, "cell": {"a": 11.115}, "sites": [["Ta", "48f", 0.4222, 0.125, 0.125], ["Ni", "32e", 0.2074, 0.2074, 0.2074], ["Si", "16c", 0, 0, 0]], "relaxed_in": "r²SCAN", "starting_structure": "a calculated one from the Materials Project", "slab": {"atoms": 48, "thickness_A": 12.8, "surface_cell": {"a": 7.86, "b": 7.86, "gamma": 120.0}}}, "ground_state": {"method": "r²SCAN", "program": "dft", "energy_above_hull_meV_per_atom": 84, "magnetic_order": "none"}, "notes_on_the_results": {"notes": ["Another cut of this face gives 2.86 J/m², as the mean of its two sides."]}, "run_times": {"this_property": ["The learned potential PET-OMat, first guess at the structure, which DFT may not use (24 atoms): 9 s on 4 vCPUs (AMD EPYC).", "The learned potential PET-OMat, screening and relaxations of candidate slabs, 4 runs: from 97 s to 4.0 min (both of those: at most 112 atoms, 1 face) on 16 vCPUs, summing to 11 min.", "r²SCAN relaxation in a fixed cell, 6 runs (cell with vacuum): from 35 s (48 atoms, 25 k-points, 5 steps) to 4.7 min (96 atoms, 15 k-points, 8 steps) on 16 vCPUs, summing to 12 min.", "r²SCAN single point, 11 runs: from 26 s (48 atoms, 49 k-points, cell with vacuum) to 5.4 min (96 atoms, 28 k-points, cell with vacuum) on 16 vCPUs, summing to 17 min.", "Together these used 11 vCPU-hours.", "These runs were for 6 cuts of its faces together."]}}